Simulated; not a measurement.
{"material": "amorphous In₄₄Sn₂₉Zn₂₁W₆ oxide", "family": "amorphous oxide semiconductors", "design": {"base": "In", "second": "Zn", "second_percent": 21, "third": "Sn", "third_percent": 29, "fourth": "W", "fourth_percent": 6}, "nominal_atomic_percent": {"In": 16.73, "O": 61.98, "Sn": 11.03, "W": 2.28, "Zn": 7.98}, "method": "The learned potential PET-MAD-S 1.6 cooled 6 melts of about 100 atoms (starting temperature 3500 to 3900 K) at 77 to 87 K/ps, with its pressure corrected to DFT's, to 45% of their starting temperature, and then to 300 K in a few ps. r²SCAN+rVV10 then relaxed each glass's atoms and volume at 0 K. Springs kept the hot anions from pairing. So fast a quench leaves more disorder than a real glass has, and the composition may really crystallise or unmix. VASP then calculated the cells in r²SCAN+rVV10 at one k-point, without spin. A cell counts as relaxed if no force is over 0.15 eV/Å. A learned potential proposes how the ions follow a strain or a field, and directions in which it slides are pinned. That can leave one cell's modulus a fifth too high. The moduli are Voigt's averages, an upper bound. Neighbours are counted within 1.32 times the cation's usual distance to its three nearest anions, and their means are over the cations. The mean bond length averages each kind of bond's median. The formation energy is from the elements' crystals and molecules, whose runs had their own cutoff and k-meshes, with no correction. The electrons' responses are plain r²SCAN's. ε∞ is from our DFT code, by perturbation theory on a 3×3×3 mesh, with the cells as VASP had relaxed them. The ions' part of κ is VASP's, with Born charges from a finite field at one k-point. The spectrum is VASP's, of independent electrons on a 3×3×3 mesh, with the empty bands raised by HSE06's shift. Tauc's line is fitted where α is 30,000 to 200,000 per cm, and no gap is given where it ends well below the cells' lowest transitions. The index is at 633 nm, from our DFT code's ε∞, with that spectrum's dispersion.", "check_against_measurements": {"summary": "Against measurements on dense films and bulk glasses of oxides and oxynitrides, this method's mean error, and its root-mean-square error in a change, were: density 1% low and 5% (45 cases); Young's modulus 18% low and 21% (29 cases); index 1% high and 3% (34 cases); dielectric constant κ 3% low and 37% (76 cases); Tauc gap 13% low and 23% (31 cases, and 1 with no value). Over amorphous materials of all sorts, they were 1% high and 2% for 50 bond lengths, and 1% high and 13% for 53 coordination numbers. No formation energy or thermal conductivity was compared. Those cases had ε∞ from VASP's finite field at one k-point, so the index and κ with our DFT code's ε∞ haven't been compared with measurements.", "properties": {"density": {"bar": "met", "least_change_taken_as_resolved": "12%"}, "Young's modulus": {"bar": "missed, with an error in a change of 21% (23% among films), against a bar of 11% and 64% for predicting no change", "least_change_taken_as_resolved": "26%"}, "refractive index": {"bar": "missed, with an error in a change of 4.1% among films, against a bar of 3.5% and 19% for predicting no change", "least_change_taken_as_resolved": "7%"}, "dielectric constant κ": {"bar": "missed, with an error in a change of 37% (45% among films), against a bar of 15% and 90% for predicting no change", "least_change_taken_as_resolved": "57%"}, "mean bond length": {"bar": "missed, with an error in a change of 2.7% among films, against a bar of 2% and 22% for predicting no change", "least_change_taken_as_resolved": "4%"}, "mean coordination number": {"bar": "missed, with an error in a change of 13% (15% among films), against a bar of 10% and 69% for predicting no change", "least_change_taken_as_resolved": "17%"}}}, "density_g_per_cm3": {"mean": 6.664, "standard_error": 0.045, "cells": 6}, "youngs_modulus_gpa": {"mean": 99.674, "standard_error": 5.411, "cells": 6}, "refractive_index": {"mean": 2.153, "standard_error": 0.008, "cells": 4}, "static_dielectric_constant": {"mean": 16.866, "standard_error": 0.756, "cells": 4}, "mean_coordination": {"mean": 5.395, "standard_error": 0.035, "cells": 6}, "mean_bond_length_angstrom": {"mean": 2.084, "standard_error": 0.004, "cells": 6}, "formation_energy_ev_per_atom": {"mean": -1.781, "standard_error": 0.005, "cells": 6}, "reuss_lower_bound_on_youngs_modulus_gpa": 85.032, "neighbours": {"In": {"O": {"number": 5.57, "median_distance_angstrom": 2.154}}, "O": {"In": {"number": 1.497, "median_distance_angstrom": 2.154}, "Sn": {"number": 1.024, "median_distance_angstrom": 2.065}, "W": {"number": 0.207, "median_distance_angstrom": 1.875}, "Zn": {"number": 0.578, "median_distance_angstrom": 2.013}}, "Sn": {"O": {"number": 5.773, "median_distance_angstrom": 2.065}}, "W": {"O": {"number": 5.5, "median_distance_angstrom": 1.875}}, "Zn": {"O": {"number": 4.479, "median_distance_angstrom": 2.013}}}, "notes_on_the_results": {"remarks": ["HSE06's highest filled and lowest empty levels at Γ, which may be a defect's, lie 2.54, 2.39, 2.62, 2.44 eV apart in the cells. It puts the six levels on each side of the gap 1.13 eV further apart, on average, than r²SCAN does.", "No Tauc gap is given, since the fitted line ends below the cells' lowest transitions.", "The cells' own indices are 2.137, 2.169, 2.142, 2.162, and those cells' mean density is 6.654 g/cm³."]}, "run_times": ["r²SCAN response to a field in our DFT code, 4 runs (97 to 102 atoms): 29 to 33 s each on one H100."]}